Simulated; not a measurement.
{"formula": "Ni4Pt", "space_group": "Imma", "property": "electric field gradients and quadrupole couplings", "method": {"name": "r²SCAN", "program": "our DFT code", "known_error": "These runs use our DFT code's usual PAW data, as the ground state did."}, "notes": ["The gradients are for atoms at rest. Vzz is the tensor's principal value of largest size. A coupling is the size of eQVzz/h, for the isotope's tabulated quadrupole moment Q (Stone, IAEA, INDC(NDS)-0833, 2021). A site's number counts its element's sites in the structure's order.", "Spin–orbit coupling is left out, which can move the gradients at and beside Pt. In our tests it moved some heavy elements' by next to nothing, and Bi's in Bi₂Se₃ by over half.", "We haven't compared a gradient at Pt with measurement, so the known error doesn't cover it.", "The gradients are those of the magnetic state, whose order, uneven filling of the orbitals or slight distortion can give a site a gradient or an asymmetry that the structure's symmetry forbids. Where it makes a site's atoms differ, the largest is given. An NQR line leaves out the hyperfine field of that order, which would split it.", "The remaining notes are on the crystal's structure and ground state.", "Another structure of this formula, one from Alexandria in space group I4/m, lies 68 meV per atom below the crystal.", "r²SCAN can give a metal moments that are too large, or that the real one lacks, and can choose the wrong order."], "caution": "Some of these results are doubtful; see the notes after them.", "values": {"sites": {"Ni1": {"Vzz_1e21_V_per_m2": 2.51, "asymmetry": 0.36, "isotope": "61Ni", "quadrupole_coupling_size_MHz": 9.81, "highest_NQR_line_MHz": 5.01}, "Ni2": {"Vzz_1e21_V_per_m2": 0.23, "asymmetry": 0.68, "isotope": "61Ni", "quadrupole_coupling_size_MHz": 0.899, "highest_NQR_line_MHz": 0.483}, "Ni3": {"Vzz_1e21_V_per_m2": -0.75, "asymmetry": 0.1, "isotope": "61Ni", "quadrupole_coupling_size_MHz": 2.93, "highest_NQR_line_MHz": 1.47}, "Pt": {"Vzz_1e21_V_per_m2": -5.19, "asymmetry": 0.96, "Vzz_axis": "along b (towards a neighbouring Ni)"}}}, "structure": {"cell": {"a": 3.865, "b": 5.01, "c": 12.053}, "sites": [["Ni", "4a", 0, 0, 0], ["Ni", "4e", 0, 0.25, 0.3895], ["Ni", "8h", 0, 0.0092, 0.1974], ["Pt", "4e", 0, 0.25, 0.6031]], "relaxed_in": "r²SCAN", "starting_structure": "a calculated one from the Alexandria database"}, "ground_state": {"method": "r²SCAN", "program": "our DFT code", "energy_above_hull_meV_per_atom": 73, "magnetic_order": "ferromagnetic"}, "notes_on_the_results": {"notes": ["By Löwdin's projections in our DFT code, Pt's d orbitals hold 9.07 electrons, and dxy + dx²−y² − (dxz + dyz)/2 − dz² is +0.02, with z along the axis of Vzz. These counts move charge from anions to cations, so they compare only between sites with like neighbours, and to about 0.03 electron. A positive imbalance makes Vzz more positive, but uneven p orbitals, which aren't counted, often outweigh it.", "The gradient at Pt is what is left of large parts that cancel.", "The gradient at Ni1, Ni2 and Ni3 is less sure than the known error says. In our repeats of gradients over 0.3 × 10²¹ V/m² that passed our other checks, our DFT code's and VASP's sizes differed by over a quarter at 17 of 48 sites of Ni, against 4% of the sites of most other elements.", "At Ni1, Ni2 and Ni3, a coarser mesh of k-points may change the gradient by up to a quarter, or by 0.04 × 10²¹ V/m² where it is small.", "Where the asymmetry is near 1, Vzz's sign and axis say little."]}, "run_times": {"this_property": ["Our DFT code, r²SCAN single point with electric field gradients (10 atoms, 3,888 k-points, spin-polarised): 5.5 min on 16 vCPUs (Intel Xeon).", "Our DFT code, r²SCAN single point with electric field gradients on a coarser k-mesh as a check (10 atoms, 2,000 k-points, spin-polarised): 2.8 min on 16 vCPUs (Intel Xeon).", "Our DFT code, r²SCAN single point (10 atoms, 800 k-points, spin-polarised): 61 s on 16 vCPUs (AMD EPYC).", "Together these used 2.5 vCPU-hours."]}}